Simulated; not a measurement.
{"formula": "LaAuS2", "space_group": "Pnnm", "property": "quasiparticle band gap", "method": {"name": "G₀W₀ from r²SCAN with the DFT code's correction for the incomplete basis and the self-energy's off-diagonal terms, without phonons or spin–orbit coupling, but for the values that name the coupling", "program": "The DFT code, with the basis correction and the off-diagonal terms from", "known_error": "In our one test on a compound of Au, G₀W₀ from r²SCAN with the basis correction and the self-energy's diagonal alone lay 0.20 eV below one measured optical gap (8%), which an exciton can lower. Spin–orbit coupling was included in that test."}, "notes": ["For the gap with spin–orbit coupling, each band edge is moved as the coupling moves it in r²SCAN.", "Coordinates of k are in the reciprocal axes of the conventional cell."], "caution": "Some of these results are doubtful; see the notes after them.", "values": {"band_gap_eV": 2.73, "gap_type": "indirect, but nearly direct", "valence_top_at": "near k = (0.34, 0, 0.26)", "conduction_bottom_at": "zone-boundary point k = (0, 0.5, 0.5)", "least_direct_gap_eV": 2.75, "least_direct_gap_at": "zone-boundary point k = (0, 0.5, 0.5)", "numerical_error_eV": 0.25, "quasiparticle_weight_at_valence_top": 0.77, "quasiparticle_weight_at_conduction_bottom": 0.8, "gap_between_the_same_states_in_r²SCAN_eV": 1.86, "gap_between_the_same_states_with_bare_exchange_eV": 8.2, "band_gap_with_spin_orbit_eV": 2.45, "gap_type_with_spin_orbit": "direct", "valence_top_with_spin_orbit_at": "zone-boundary point k = (0, 0.5, 0.5)", "least_direct_gap_with_spin_orbit_eV": 2.45}, "structure": {"cell": {"a": 6.178, "b": 7.369, "c": 4.428}, "sites": [["La", "2a", 0, 0, 0], ["Au", "2c", 0, 0.5, 0], ["S", "4g", 0.2974, 0.3086, 0]], "relaxed_in": "r²SCAN+rVV10", "starting_structure": "a calculated one from the Alexandria database"}, "ground_state": {"method": "r²SCAN+rVV10", "program": "dft", "energy_above_hull_meV_per_atom": 59, "band_gap_eV": 1.82, "band_gap_with_spin_orbit_eV": 1.55, "magnetic_order": "none"}, "notes_on_the_results": {"notes": ["G₀W₀ starts from r²SCAN without rVV10, whose gap on this structure is 1.86 eV.", "Other k-points, in another valley or along a flat band, lie so near an edge in energy that whether the gap is direct is too close to tell. Taken at face value, the valence band is 0.02 eV lower at the zone-boundary point k = (0, 0.5, 0.5) than at a point near k = (0.34, 0, 0.26).", "On 32 k-points, with the screening and the empty bands cut off at 100 eV, G₀W₀'s gap is an unconverged 2.23 eV between the two states that form the edges with the basis correction, but before the bands mix. Extrapolating the mesh, from 16 and 32 points, changes that by +0.01 eV. The DFT code's own correction for the incomplete basis, taken from two further runs on that finer mesh, one without it and one with it and with the program's own choice of bands and screening cutoff, changes it by +0.50 eV. The self-energy's off-diagonal terms, which let the bands mix, are from one more run on that mesh, with more bands, and change the gap by −0.01 eV. An edge lies between the mesh's points, where the correction is interpolated. The numerical error is about ±0.25 eV, mostly from the basis. The basis's share of that error isn't measured for this crystal, but is taken as 40% of the correction, and at least 0.25 eV. That of the mixing is taken as 1% of the gap.", "r²SCAN can mix the empty f levels of La with the d levels, which the off-diagonal terms can undo.", "The weights Z, the gaps between the same states and any remark on the bands' order are for the states before they mix.", "The compact d and f levels of Au and La converge very slowly with the basis in GW, so where they form a band edge, the gap rests on the DFT code's correction for that basis, and may be off by a few tenths of an eV. Its accuracy isn't established for Au, where the error may be larger.", "The quasiparticle equation is linearised, but for the off-diagonal terms' effect, which is the difference between its roots with and without them. The weights Z are from the runs without the basis correction.", "The DFT code gives the quasiparticle levels and their correction for the basis, and our own scripts extrapolate them in k-points and interpolate them onto a denser mesh of k-points.", "The remaining notes are on the crystal's structure and ground state.", "An estimate puts this formula's other structure higher. It rests on a stored DFT result in the DFT code's r²SCAN, shifted by a fit to the scale of the DFT code's r²SCAN+rVV10. Only the shift depends on a structure that a learned potential relaxed."]}, "run_times": {"this_property": ["G₀W₀@r²SCAN quasiparticle energies with their ground state, 2 runs (8 atoms, 500 bands, 100 eV screening cutoff): 24 s (16 k-points) and 56 s (32 k-points) on 4 vCPUs.", "r²SCAN+rVV10 single point with band energies, 2 runs (8 atoms, 54 k-points): 5 s (bands at 7 k-points) and 6 s (bands at 1 k-point) on 4 vCPUs.", "G₀W₀@r²SCAN quasiparticle energies without the basis correction, with their ground state (8 atoms, 32 k-points, 500 bands, 100 eV screening cutoff): 3.0 min on 4 vCPUs (Intel Xeon).", "G₀W₀@r²SCAN quasiparticle energies with the basis correction, with their ground state (8 atoms, 32 k-points, 326 bands, 100 eV screening cutoff): 2.3 min on 4 vCPUs (Intel Xeon).", "G₀W₀@r²SCAN quasiparticle energies with the basis correction and off-diagonal terms, with their ground state (8 atoms, 32 k-points, 391 bands, 100 eV screening cutoff): 6.1 min on 4 vCPUs (Intel Xeon).", "r²SCAN single point, 2 runs (8 atoms): 8 s (54 k-points) and 18 s (200 k-points) on 4 vCPUs (AMD EPYC).", "r²SCAN single point with band energies, 3 runs (8 atoms, 54 k-points): from 12 s (bands at 10 k-points) to 16 s (bands at 23 k-points) on 4 vCPUs (AMD EPYC), summing to 43 s.", "r²SCAN+SOC single point with band energies (8 atoms, 54 k-points, with a search for the band edges over many further k-points): 11 s on 16 vCPUs (AMD EPYC).", "r²SCAN single point with band energies (8 atoms, 54 k-points, bands at 1 k-point): 6 s on 4 vCPUs (Intel Xeon).", "Together these used 59 vCPU-minutes."]}}